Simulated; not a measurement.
{"formula": "Sr2PdO4", "space_group": "I4/mmm", "property": "band gap", "method": {"name": "HSE06, without phonons or spin–orbit coupling", "program": "dft", "known_error": "In our tests HSE06 closed several narrow gaps, of up to 0.3 eV, and an optical one of 0.75 eV. A zero can also be false where the real crystal has a lower symmetry."}, "notes": ["The calculation keeps the crystal's symmetry, so it could miss a gap that needs orbitals or charges to order, or atoms to pair."], "structure": {"cell": {"a": 3.944, "c": 12.483}, "sites": [["Sr", "4e", 0, 0, 0.357], ["Pd", "2a", 0, 0, 0], ["O", "4c", 0, 0.5, 0], ["O", "4e", 0, 0, 0.162]], "relaxed_in": "r²SCAN", "starting_structure": "a calculated one from the Alexandria database"}, "values": {"band_gap_eV": 0.0}, "ground_state": {"method": "r²SCAN", "program": "dft", "energy_above_hull_meV_per_atom": 50, "band_gap_eV": 0.0, "magnetic_order": "none"}, "run_times": {"this_property": ["HSE06 single point with band energies (7 atoms, 147 k-points, bands at 8 k-points): 10 s on 16 vCPUs (AMD EPYC).", "HSE06 single point (7 atoms, 147 k-points): 10 s on 16 vCPUs (Intel Xeon).", "Together these used 5.3 vCPU-minutes."]}}